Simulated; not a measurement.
{"material": "amorphous La₁O₁.₀₉N₀.₂₇ on monolayer MoTe₂", "family": "amorphous insulators on monolayer channels", "design": {"channel": "MoTe2", "host": "La", "guest": "La", "share": 0.5, "nitrogen": 0.2}, "what": "one periodic stack of amorphous La₁O₁.₀₉N₀.₂₇ and monolayer MoTe₂, with two interfaces", "formula": "La53Mo12H8N15O61Te24", "method": "A stack is periodic, with one perfect trigonal prismatic sheet of 12 formula units between the two faces of a film of the insulator. The film was melted and quenched alone by the learned potential PET-MAD, with every mass set to 25 u, and four hydrogens on each face, which extra anions balance (two H₂O in an oxide). Restraints kept it within 21 Å, the anions apart, and each hydrogen on an anion near its face. That potential, with D3's dispersion, laid the sheet on the film and set the stack's height. Then r²SCAN+rVV10 relaxed its atoms for up to about eight steps at Γ, and r²SCAN at one other k-point lined up the sheet and the film's middle by the potentials at their atoms. The insulator's edges are medians over 6 cells of the glass alone, which PET-MAD quenched and r²SCAN relaxed. They are from PBE0 with 1/ε∞ of exact exchange, in one snapshot of PET-MAD's zero-point and 300 K vibrations. The sheet is cut from the 2H crystal, as r²SCAN+rVV10 relaxes that. Its edges are the free sheet's in HSE06, each moved as spin–orbit coupling moves r²SCAN's. The code is our DFT code, but for the crystal, the spin–orbit shifts and the glass's ε∞, which are VASP's.", "check_against_measurements": {"summary": "This method failed its check, against 20 barriers for holes by photoemission on MoS₂ and WS₂ of one or more layers. A change of insulator was 1.31 eV off (root mean square), where 0.5 was allowed and predicting no change gives 1.28. The values were 1.0 eV off, and the worst, one each of TiO₂ and ZnO, 2.5 eV. Three changes of channel on silica were 0.95 eV off, against 0.57. Six conduction edges by internal photoemission were from 0.4 eV too low to 1.4 eV too high. These figures are from before hydrogen was tethered to the anions in the melt. The channel's gap, which the barrier for electrons subtracts, is unchecked, as are the density, the permittivity and the bonds.", "properties": {}}, "caveats": ["The barriers rest on the dipoles of the film's faces, which the potential and the assumed amount of hydrogen set, and the standard errors leave that out. The potential feels no long-range field, and nothing keeps a film unpolarised. So a stack's barriers are for the film's middle, between faces whose own can differ by 2 eV. An insulator that is grown on a sheet may meet it quite differently, and its screening of the sheet's gap isn't included.", "A stack has a gap if r²SCAN gives it over 0.3 eV at its one k-point. The others are averaged in, and the mean is unsound if they are the majority.", "By our own rule, a cell is partly crystallised if its cations' strongest Bragg peak is over half a perfect crystal's. Glassy ones have 0.15 to 0.4 of it, and some lie between.", "The hybrid's gaps of these glasses can miss those of real films by about 2 eV either way. Silica's is 9.9 eV against a measured 8.9 (Afanas'ev and Stesmans, 2000).", "The quick quench leaves defects in some films, such as molecules of water, or silicon with under four anions."], "this_stack": {"electron_barrier_ev": null, "hole_barrier_ev": null, "r2scan_gap_at_one_k_point_ev": 0.056}, "mean_of_all_stacks": {"electron_barrier_ev": null, "hole_barrier_ev": null, "percent_with_a_gap": 0.0}, "partly_crystallised": false, "strongest_bragg_peak_of_the_cations": 0.26, "closest_pair_across_without_hydrogen": {"atoms": "Te–O", "angstrom": 3.2}, "hydrogens_on_no_anion": 0, "oxygens_with_two_or_more_hydrogens": 0, "quench_ps": 15.3, "structure_from_learned_potential": {"lattice_angstrom": [[12.271, 0.0, 0.0], [-6.135, 10.627, 0.0], [0.0, 0.0, 27.145]], "sites_fractional": [["Mo", 0.1571, 0.6932, 0.0677], ["Te", 0.8245, 0.3585, 0.0011], ["Te", 0.8214, 0.3569, 0.133], ["Mo", 0.3222, 0.021, 0.0673], ["Te", 0.9892, 0.6899, 0.0011], ["Te", 0.9877, 0.689, 0.1338], ["Mo", 0.1534, 0.1901, 0.0676], ["Te", 0.8221, 0.8583, 0.0039], ["Te", 0.8224, 0.8585, 0.1307], ["Mo", 0.3231, 0.5238, 0.0668], ["Te", 0.9911, 0.1944, 0.0003], ["Te", 0.9891, 0.1903, 0.1355], ["Mo", 0.4871, 0.8557, 0.0657], ["Te", 0.1551, 0.524, 0.0019], ["Te", 0.1567, 0.5243, 0.133], ["Mo", 0.4891, 0.3592, 0.0659], ["Te", 0.1575, 0.024, 0.0017], ["Te", 0.1574, 0.0242, 0.1336], ["Mo", 0.6525, 0.6853, 0.0663], ["Te", 0.32, 0.3559, 0.0005], ["Te", 0.3225, 0.3573, 0.133], ["Mo", 0.8265, 0.0314, 0.0663], ["Te", 0.4881, 0.6885, 0.9997], ["Te", 0.49, 0.691, 0.1321], ["Mo", 0.6564, 0.1928, 0.0655], ["Te", 0.3211, 0.8564, 0.0003], ["Te", 0.324, 0.857, 0.1341], ["Mo", 0.8203, 0.524, 0.0671], ["Te", 0.487, 0.1892, 0.0002], ["Te", 0.4884, 0.1917, 0.1309], ["Mo", 0.9931, 0.8577, 0.0675], ["Te", 0.6557, 0.5226, 0.9987], ["Te", 0.6535, 0.5226, 0.1332], ["Mo", 0.9891, 0.3553, 0.0679], ["Te", 0.656, 0.0244, 0.9997], ["Te", 0.6548, 0.0264, 0.1295], ["O", 0.709, 0.0162, 0.6715], ["O", 0.1955, 0.9603, 0.685], ["La", 0.3358, 0.451, 0.7704], ["O", 0.5396, 0.3517, 0.3838], ["N", 0.783, 0.4247, 0.4836], ["O", 0.4973, 0.7718, 0.2622], ["O", 0.8475, 0.2748, 0.7283], ["La", 0.4003, 0.5189, 0.6108], ["La", 0.2263, 0.9279, 0.8691], ["O", 0.2205, 0.3321, 0.5654], ["La", 0.5137, 0.3612, 0.6888], ["N", 0.9112, 0.7584, 0.3331], ["O", 0.9652, 0.08, 0.3961], ["O", 0.7505, 0.1571, 0.4344], ["La", 0.7535, 0.5, 0.3453], ["O", 0.3531, 0.8251, 0.7051], ["La", 0.5366, 0.8207, 0.6926], ["La", 0.8356, 0.5025, 0.7322], ["O", 0.7938, 0.9818, 0.3111], ["O", 0.5664, 0.7501, 0.6182], ["O", 0.505, 0.9757, 0.3608], ["La", 0.0196, 0.8625, 0.7603], ["O", 0.6705, 0.2711, 0.3304], ["O", 0.4812, 0.3542, 0.2548], ["La", 0.123, 0.1174, 0.6589], ["La", 0.1049, 0.771, 0.3602], ["N", 0.0969, 0.7665, 0.5021], ["O", 0.5626, 0.3045, 0.5517], ["La", 0.6034, 0.2481, 0.2514], ["La", 0.9219, 0.3739, 0.4322], ["La", 0.0808, 0.3939, 0.69], ["La", 0.0184, 0.1523, 0.3193], ["N", 0.2704, 0.727, 0.341], ["La", 0.3772, 0.8177, 0.7912], ["La", 0.7223, 0.1183, 0.3464], ["La", 0.281, 0.1783, 0.2628], ["O", 0.7502, 0.3646, 0.8104], ["O", 0.2066, 0.0726, 0.8261], ["O", 0.8062, 0.3094, 0.5833], ["La", 0.4903, 0.5637, 0.2558], ["La", 0.8724, 0.7971, 0.8877], ["La", 0.7765, 0.7199, 0.6497], ["La", 0.9556, 0.8288, 0.2533], ["La", 0.7895, 0.9945, 0.5968], ["O", 0.5699, 0.5754, 0.3313], ["O", 0.1256, 0.3491, 0.7904], ["La", 0.6627, 0.1826, 0.518], ["La", 0.0149, 0.8754, 0.5504], ["N", 0.0776, 0.4401, 0.4949], ["La", 0.3498, 0.2502, 0.5479], ["N", 0.2688, 0.7371, 0.8714], ["O", 0.0028, 0.0222, 0.9015], ["La", 0.5783, 0.3874, 0.4662], ["O", 0.3115, 0.5397, 0.402], ["O", 0.2709, 0.8124, 0.5987], ["O", 0.2878, 0.4425, 0.2961], ["La", 0.7054, 0.2025, 0.6546], ["La", 0.843, 0.0466, 0.7369], ["O", 0.0812, 0.5242, 0.6266], ["O", 0.4238, 0.31, 0.7706], ["O", 0.7184, 0.4014, 0.6658], ["O", 0.4008, 0.0905, 0.2856], ["O", 0.0257, 0.791, 0.8526], ["O", 0.9345, 0.9365, 0.621], ["La", 0.2996, 0.9414, 0.487], ["La", 0.4743, 0.8306, 0.5586], ["O", 0.4803, 0.1516, 0.4629], ["La", 0.8142, 0.0114, 0.4601], ["O", 0.8566, 0.1364, 0.5321], ["O", 0.5264, 0.1562, 0.7102], ["O", 0.6744, 0.8818, 0.5267], ["O", 0.3296, 0.6114, 0.5519], ["La", 0.7452, 0.4686, 0.5797], ["N", 0.7209, 0.7396, 0.2473], ["La", 0.9582, 0.3739, 0.8068], ["O", 0.6469, 0.8255, 0.4203], ["La", 0.6898, 0.9177, 0.2375], ["La", 0.3261, 0.0839, 0.7561], ["O", 0.6125, 0.9424, 0.7716], ["La", 0.3832, 0.4024, 0.3678], ["N", 0.9561, 0.5576, 0.3849], ["La", 0.1461, 0.724, 0.6788], ["O", 0.2956, 0.2825, 0.4581], ["N", 0.9353, 0.7025, 0.6965], ["La", 0.1471, 0.6324, 0.5466], ["O", 0.9742, 0.1941, 0.6448], ["O", 0.6237, 0.0622, 0.2626], ["La", 0.167, 0.5102, 0.3376], ["La", 0.5932, 0.4217, 0.8298], ["O", 0.8671, 0.1646, 0.8148], ["La", 0.6602, 0.7238, 0.7889], ["O", 0.3821, 0.811, 0.4794], ["La", 0.0593, 0.1363, 0.8248], ["O", 0.9678, 0.9549, 0.4848], ["O", 0.4538, 0.6739, 0.7661], ["N", 0.2901, 0.4272, 0.6856], ["O", 0.6547, 0.5344, 0.7558], ["La", 0.4347, 0.7777, 0.4025], ["La", 0.2782, 0.4617, 0.4855], ["La", 0.3678, 0.0207, 0.6278], ["O", 0.0562, 0.0409, 0.2561], ["O", 0.3528, 0.2143, 0.6371], ["O", 0.4867, 0.4956, 0.5179], ["La", 0.9025, 0.6402, 0.4604], ["N", 0.2346, 0.1882, 0.3462], ["O", 0.592, 0.5218, 0.6315], ["O", 0.444, 0.0384, 0.8183], ["O", 0.212, 0.8652, 0.7825], ["La", 0.7344, 0.7732, 0.3526], ["N", 0.0511, 0.0713, 0.7389], ["La", 0.1404, 0.0889, 0.4272], ["O", 0.153, 0.817, 0.2661], ["O", 0.7016, 0.6265, 0.8562], ["O", 0.7343, 0.8178, 0.7138], ["La", 0.0073, 0.3164, 0.5674], ["N", 0.7904, 0.48, 0.2553], ["La", 0.6443, 0.1409, 0.7866], ["La", 0.3972, 0.8876, 0.2823], ["O", 0.9712, 0.3075, 0.3469], ["O", 0.048, 0.5367, 0.7412], ["O", 0.2365, 0.9642, 0.408], ["N", 0.8115, 0.6806, 0.5495], ["La", 0.4407, 0.1326, 0.3748], ["O", 0.2456, 0.0347, 0.5539], ["N", 0.5574, 0.0438, 0.5881], ["O", 0.4276, 0.465, 0.8532], ["O", 0.7097, 0.6112, 0.4304], ["La", 0.6571, 0.6925, 0.501], ["O", 0.8661, 0.8892, 0.812], ["H", 0.7735, 0.5227, 0.2265], ["H", 0.7269, 0.6709, 0.2278], ["H", 0.8754, 0.4874, 0.248], ["H", 0.1347, 0.7378, 0.2518], ["H", 0.1785, 0.6676, 0.8775], ["H", 0.3197, 0.7293, 0.8994], ["H", 0.0095, 0.0689, 0.931], ["H", 0.4437, 0.5169, 0.8819]]}, "structure_after_r2scan": {"lattice_angstrom": [[12.271, 0.0, 0.0], [-6.135, 10.627, 0.0], [0.0, 0.0, 27.145]], "sites_fractional": [["Mo", 0.1984, 0.7299, 0.0622], ["Te", 0.8635, 0.3931, 0.9971], ["Te", 0.86, 0.389, 0.1255], ["Mo", 0.3609, 0.0581, 0.0614], ["Te", 0.0273, 0.7265, 0.9968], ["Te", 0.0267, 0.7229, 0.1284], ["Mo", 0.1916, 0.2248, 0.0622], ["Te", 0.8541, 0.891, 0.0043], ["Te", 0.8559, 0.8938, 0.1257], ["Mo", 0.3614, 0.5635, 0.0619], ["Te", 0.0367, 0.2352, 0.9934], ["Te", 0.0352, 0.233, 0.1317], ["Mo", 0.5159, 0.8837, 0.0609], ["Te", 0.1963, 0.5625, 0.9956], ["Te", 0.1964, 0.5625, 0.1291], ["Mo", 0.5327, 0.3955, 0.0613], ["Te", 0.1926, 0.0573, 0.9958], ["Te", 0.1968, 0.0602, 0.1289], ["Mo", 0.6798, 0.7086, 0.0635], ["Te", 0.3614, 0.3936, 0.9967], ["Te", 0.3626, 0.3941, 0.127], ["Mo", 0.8777, 0.0808, 0.0621], ["Te", 0.5254, 0.7232, 0.9942], ["Te", 0.5235, 0.7241, 0.1292], ["Mo", 0.6894, 0.2218, 0.0599], ["Te", 0.3585, 0.8934, 0.9937], ["Te", 0.3609, 0.8943, 0.1296], ["Mo", 0.8559, 0.5602, 0.0622], ["Te", 0.5259, 0.2256, 0.9942], ["Te", 0.5273, 0.2252, 0.1261], ["Mo", 0.0318, 0.8926, 0.0637], ["Te", 0.6938, 0.5575, 0.9938], ["Te", 0.6918, 0.555, 0.1311], ["Mo", 0.0367, 0.3942, 0.0623], ["Te", 0.6944, 0.0539, 0.9962], ["Te", 0.6928, 0.0556, 0.1239], ["O", 0.698, 0.0115, 0.6781], ["O", 0.1727, 0.9484, 0.682], ["La", 0.3127, 0.4352, 0.7663], ["O", 0.5351, 0.3408, 0.3847], ["N", 0.7619, 0.3884, 0.4859], ["O", 0.4983, 0.7661, 0.2591], ["O", 0.8238, 0.2579, 0.7372], ["La", 0.3795, 0.5066, 0.6143], ["La", 0.1933, 0.8925, 0.8676], ["O", 0.2116, 0.331, 0.5635], ["La", 0.493, 0.3421, 0.6938], ["N", 0.9217, 0.7581, 0.3291], ["O", 0.9491, 0.0185, 0.3941], ["O", 0.754, 0.1444, 0.4312], ["La", 0.7466, 0.4939, 0.3492], ["O", 0.3397, 0.8404, 0.6997], ["La", 0.5193, 0.8205, 0.69], ["La", 0.8092, 0.4953, 0.7415], ["O", 0.7928, 0.9763, 0.3084], ["O", 0.5531, 0.7375, 0.62], ["O", 0.5049, 0.964, 0.358], ["La", 0.9841, 0.8537, 0.7652], ["O", 0.6722, 0.2644, 0.3304], ["O", 0.4871, 0.352, 0.2523], ["La", 0.1089, 0.1197, 0.6637], ["La", 0.0983, 0.7568, 0.366], ["N", 0.086, 0.7664, 0.4943], ["O", 0.5463, 0.2885, 0.555], ["La", 0.6068, 0.2455, 0.2517], ["La", 0.9232, 0.3577, 0.4281], ["La", 0.054, 0.3846, 0.6937], ["La", 0.017, 0.1297, 0.3228], ["N", 0.2641, 0.7155, 0.3398], ["La", 0.3512, 0.7967, 0.7885], ["La", 0.7192, 0.1077, 0.3443], ["La", 0.2852, 0.1789, 0.2635], ["O", 0.7099, 0.3432, 0.8162], ["O", 0.1732, 0.0372, 0.8256], ["O", 0.8002, 0.3136, 0.5898], ["La", 0.5002, 0.5617, 0.2552], ["La", 0.8413, 0.7924, 0.8883], ["La", 0.7544, 0.7133, 0.6532], ["La", 0.9686, 0.8246, 0.2501], ["La", 0.7853, 0.0007, 0.6006], ["O", 0.5833, 0.5763, 0.3311], ["O", 0.1076, 0.3489, 0.7918], ["La", 0.6612, 0.1802, 0.5216], ["La", 0.0096, 0.8763, 0.5537], ["N", 0.0729, 0.4482, 0.4953], ["La", 0.335, 0.238, 0.5527], ["N", 0.2522, 0.7151, 0.8713], ["O", 0.9832, 0.0248, 0.9025], ["La", 0.5552, 0.3704, 0.4675], ["O", 0.3109, 0.5315, 0.4009], ["O", 0.2878, 0.827, 0.5788], ["O", 0.2998, 0.44, 0.2936], ["La", 0.7005, 0.1994, 0.6603], ["La", 0.8154, 0.0276, 0.7481], ["O", 0.0822, 0.5374, 0.6334], ["O", 0.3869, 0.2835, 0.7751], ["O", 0.7016, 0.3924, 0.6735], ["O", 0.4039, 0.0879, 0.2836], ["O", 0.988, 0.7719, 0.8525], ["O", 0.919, 0.9277, 0.6235], ["La", 0.3026, 0.9332, 0.4886], ["La", 0.4799, 0.8212, 0.5541], ["O", 0.4748, 0.1402, 0.4637], ["La", 0.8178, 0.0063, 0.463], ["O", 0.845, 0.1418, 0.5325], ["O", 0.5109, 0.1462, 0.7154], ["O", 0.6917, 0.875, 0.5297], ["O", 0.3182, 0.6066, 0.5543], ["La", 0.7192, 0.4562, 0.5878], ["N", 0.731, 0.7392, 0.2444], ["La", 0.9316, 0.3555, 0.8132], ["O", 0.653, 0.8114, 0.4233], ["La", 0.6907, 0.9105, 0.2349], ["La", 0.2971, 0.0574, 0.755], ["O", 0.5822, 0.9222, 0.7781], ["La", 0.3848, 0.398, 0.3671], ["N", 0.9449, 0.5432, 0.3883], ["La", 0.1141, 0.7162, 0.6913], ["O", 0.3029, 0.2837, 0.4573], ["N", 0.905, 0.691, 0.7036], ["La", 0.1419, 0.629, 0.5532], ["O", 0.9562, 0.1941, 0.6427], ["O", 0.6265, 0.057, 0.2593], ["La", 0.1721, 0.5023, 0.334], ["La", 0.5592, 0.4063, 0.8348], ["O", 0.8648, 0.1546, 0.8238], ["La", 0.619, 0.7031, 0.7912], ["O", 0.3963, 0.8111, 0.4745], ["La", 0.0626, 0.144, 0.8268], ["O", 0.9957, 0.0005, 0.497], ["O", 0.4195, 0.6578, 0.7548], ["N", 0.2506, 0.3895, 0.684], ["O", 0.6137, 0.5131, 0.7601], ["La", 0.4397, 0.7674, 0.399], ["La", 0.2744, 0.4598, 0.4864], ["La", 0.3545, 0.0026, 0.6284], ["O", 0.0621, 0.038, 0.2544], ["O", 0.3358, 0.1983, 0.6397], ["O", 0.4814, 0.4939, 0.5186], ["La", 0.8982, 0.5942, 0.4733], ["N", 0.2327, 0.1811, 0.3471], ["O", 0.5683, 0.5044, 0.6344], ["O", 0.4056, 0.0083, 0.8184], ["O", 0.1732, 0.8283, 0.7781], ["La", 0.7544, 0.7858, 0.3527], ["N", 0.0299, 0.0675, 0.7433], ["La", 0.1459, 0.0791, 0.4297], ["O", 0.1602, 0.8086, 0.2615], ["O", 0.6743, 0.6155, 0.859], ["O", 0.7079, 0.8028, 0.7174], ["La", 0.999, 0.3164, 0.5672], ["N", 0.7939, 0.4808, 0.257], ["La", 0.6103, 0.1249, 0.7901], ["La", 0.3942, 0.88, 0.281], ["O", 0.984, 0.2947, 0.3525], ["O", 0.0208, 0.5276, 0.7452], ["O", 0.2419, 0.9589, 0.4081], ["N", 0.8152, 0.666, 0.5491], ["La", 0.4408, 0.1217, 0.3747], ["O", 0.2382, 0.0244, 0.5533], ["N", 0.5623, 0.0339, 0.5894], ["O", 0.4141, 0.4914, 0.8468], ["O", 0.7203, 0.5883, 0.4354], ["La", 0.6612, 0.6825, 0.4999], ["O", 0.8251, 0.8714, 0.8135], ["H", 0.7803, 0.518, 0.2252], ["H", 0.7361, 0.6603, 0.254], ["H", 0.8788, 0.4856, 0.2519], ["H", 0.1376, 0.7217, 0.2567], ["H", 0.1669, 0.638, 0.8793], ["H", 0.3125, 0.7097, 0.896], ["H", 0.942, 0.0629, 0.9199], ["H", 0.4358, 0.5367, 0.8776]]}, "definitions": "The barrier for holes is the channel's valence edge less the insulator's, and that for electrons is the insulator's conduction edge less the channel's. By our own rule, the glass's valence edge passes over one filled level for every 20 anions, which in oxides usually puts it 0.2 to 0.7 eV under the highest, and with nitrogen can put it further. Its conduction edge passes over up to as many empty levels that are spread over fewer than ten atoms.", "notes_on_the_results": {"why_null": "Most of this design's stacks have no gap, so charge can cross their interfaces and pin the line-up. The mean barriers are left null, as are those of each stack with no gap."}, "run_times": ["r²SCAN and HSE06 on the channel in our DFT code, 2 runs (3 to 12 atoms): 17 to 235 s each on 16 vCPUs (AMD EPYC, Intel Xeon).", "melt, quench and vibrations of the glass with PET-MAD, 6 runs (92 atoms): 1,346 to 2,414 s each on 4 vCPUs (AMD EPYC).", "r²SCAN relaxation of the glass in our DFT code, 6 runs (92 atoms): 142 to 926 s each on 16 vCPUs (AMD EPYC, Intel Xeon).", "levels of the glass in our DFT code, once with HSE06 and twice with dielectric-dependent PBE0, 6 runs (92 atoms): 283 to 610 s each on 16 vCPUs (AMD EPYC, Intel Xeon).", "melt and quench of the film with PET-MAD, 16 runs (137 atoms): 1,112 to 4,088 s each on 4 vCPUs (AMD EPYC, Intel Xeon).", "relaxation of the sheet on the film with PET-MAD and D3, 16 runs (173 atoms): 159 to 730 s each on 4 vCPUs (AMD EPYC).", "r²SCAN+rVV10 relaxation of the stack in our DFT code, 16 runs (173 atoms): 170 to 827 s each on 16 vCPUs (AMD EPYC, Intel Xeon)."]}